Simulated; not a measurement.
{"film": "W", "face": "W(110)", "precursor": "WF6", "co_reactants": ["AlH3(N(CH3)3)"], "about": "A calculated cycle of thermal atomic layer deposition (ALD), in growth on one face of the film itself, so it says nothing of nucleation on another material. Its values are calculated, and use a measurement only where they say so. The precursor and the process may never have been tried, and volatility wasn't calculated. * marks an adsorbed species, (g) a gas and (s) a solid. Formulas show which atoms are joined, and no multiple bonds.", "caveat": "In rev-vdW-DF2's tests of this slab with Cl, CO and an adatom, a finer k-mesh than the energies' moved an energy of adsorption by up to 0.04 eV (2.1%), a wider cell (where the site was the same) by 0.010 eV (0.5%), and more held layers by 0.02 eV (0.8%), where the percentages are of those energies' mean size.", "series": ["Thermal ALD on W(110) with AlH3(N(CH3)3), in which the metal's precursor changes", "Thermal ALD on W(110) from WF6, in which the co-reactant changes", "Thermal ALD from WF6 and AlH3(N(CH3)3), in which the film or its face changes"], "conditions": "WF6 at 10 Pa for 2 s, then AlH3(N(CH3)3) at 100 Pa for 10 s, each followed by 5 s in vacuum.", "method": {"slab": "The slab was cut from the crystal at rev-vdW-DF2's lattice (a = 3.172 Å), and is 6.7 Å thick, with its lowest 50% of atoms held.", "dft": "Plane-wave PAW DFT in our DFT code. Each adsorbed fragment and each step was calculated alone on a slab about 11 to 14 Å wide. Learned potentials proposed poses and paths, and rev-vdW-DF2 gave the structures and the adsorbates' harmonic vibrations. r²SCAN+rVV10, optB88-vdW and RPBE are single points on those. optB88-vdW is close kin to rev-vdW-DF2, so their agreement shows little. RPBE has no dispersion, and can leave a molecule unbound on those structures, which acts as a false barrier to its landing, so its kinetics means little for bulky precursors.", "network": "The steps were listed by rule: the loss of each ligand, the scissions of small fragments, chosen transfers of H and of ligands, and the ways to volatile products. A step outside that list may be faster. A metal complex or silane that any of our cycles doses is taken only in the pose in which it lands, even where a step makes it on the face. Some have a form that is lower by 0.2 to about 2 eV, so such a step can be far too slow. A larger ligand breaks down only by the one or two routes that a rough search with the learned potential PET-MAD found easiest, and takes H in one order. That choice matters: for one Ru precursor, adding other cycles' carbon fragments cut the growth 7 to 600 times, and the precursor's own deposition thousands of times. The co-reactant by itself runs on all this cycle's steps, which depend on the precursor's ligands, so its own deposit, and whether growth counts as self-limited, can differ greatly between cycles on one face.", "rates": "Harmonic transition-state theory, on the adsorbates' own modes less a saddle's lowest, with those under 50 cm⁻¹ raised to that, and ideal gases with their full entropy. There's no tunnelling, and equivalent paths count once. Diffusion and a molecule's landing in its adsorbed state are assumed to have no barrier. An atom joins or leaves a solid, with no barrier, as a bare adatom. On a flat face a lone one usually lies well above the solid, so the last ligand may leave more easily at a real step or island. A metal atom can also do so with one of the face's O, as at a kink, and in a further run with one halogen. Either can give etching, which may or may not be real. Where DFT's layers of a compound film's own elements, or of Al or Zn, gather into islands, atoms also pass straight between those and the solids, which can speed etching as well as growth, though a step's values are a lone adatom's. Other atoms first have to leave theirs.", "simulation": "Our own mean-field rate equations, with 15 sites a nm² and nothing fitted to measurements, ran from the clean face for up to 100 cycles. Residues can go on building up for thousands, so even a growth that isn't marked as still changing may later fall, or stop. By-products never return, one with a metal, Si or B but no C or H leaves no faster than its vapour pressure in that functional allows (where it isn't also a reactant, and the calculated solids and 100 Pa of O2 can make it up; RPBE's is often many powers of ten above the others', and can give false etching), and the face keeps its structure. In a cycle, residues stay on top and block the face, and a solid that their chemical potentials favour is only noted. The precursor was also run by itself, on the steps that all its cycles on this face share, and once more with its metal's carbides, nitrides, oxides and phosphides free to grow and one atomic layer of the film within reach. Any carbon of its own can also become graphite, with no barrier, in a third such run, and in no other. In those three its own O, and its N except on a nitride, are crowded as its other fragments are. No other solid has a surface of its own, so the model can miss the growth of an oxide that ends a real window. The cycles ended sooner only where they repeated exactly, or were very slow to integrate. Any others are marked as still changing if their deposit varied by over 5% plus 0.005 atoms a nm² in the last 30, unless they swing. A swing's mean can depend on the time steps. Bare foreign adatoms that are under 1e-20 a site name no solid, unless the face also holds islands of them, or bare carbon chains.", "crowding": "A fragment's binding weakens as in DFT's layers of it, or of one with the same two or more atoms other than H, and steeply beyond the densest, which a small cell can make too sharp for a large ligand. Any other, and NH3, is raised by the layer's spreading pressure times its van der Waals footprint, and if it's volatile by at most its binding. Any attraction in DFT's layers is left out, unless single atoms gather into islands. A gas with a calculated vapour pressure counts as volatile above 1e-4 Pa, a sharp switch that can itself start or stop the growth. Only this cycle's own layers lend their curves, so another cycle on this face may crowd the same fragment differently. A molecule that may lie on top of the layer takes almost no room, so one that evaporates slowly can pile up past a layer. A metal complex's saddle is raised as its reactants are, and any other by the mean of its two sides. There are no hydrogen bonds between unlike species, so NH3 and H2O are hindered too much. In 5678 of our rev-vdW-DF2 calculations of a fragment or a saddle in a layer of another, made after this rule was chosen, the mean rise was 0.52 eV, and 0.80 eV by this rule, whose mean error was 0.50 eV (77% of the rises' mean size). 40% of those layers were of O, CO, Cl or F, and 75% on pure metals. A full layer can jam, since a step's products need their whole size in it, which can give a false lack of growth. Growth can be very sensitive to those sizes: making one residue 7% smaller cut one cycle's a hundredfold, and giving fragments that differ only in H their own sizes, in place of one, moved some onsets by over 200 K, in several functionals alike. The model also assumes that H crowds only H, that bare metal atoms crowd only each other, that a co-reactant's own O, N, halogen, Si, B, Al or Zn species crowd only each other (but for O beside a halide or oxide precursor), and that all the rest crowd each other. In DFT's layers those groups do crowd each other. The assumption stands in for a real layer's defects and for reactions on top of it, so the groups' amounts can add up to more than a real face holds. One further run has a single group. Where a layer was calculated in two cells, and its lone fragment binds more strongly in the wider one than in the narrower, that gain is left out, as is any smaller repulsion. Once off its Al, the alane's amine is crowded with the precursor's residues, on its own layer's curve, but is raised by at most its binding."}, "checks_against_measurements": ["This model missed our pass mark against published processes (70% of each outcome right, and temperatures within 50 K, better than guessing their median and 75% in order). So did an earlier version, whose cases guided its changes. It ran at its own doses, on flat faces, and is fitted to no case, but wasn't built blind to any. Growth counted, self-limited or not, at any temperature that the paper tried, unless one foreign solid stayed favoured. The figures are rev-vdW-DF2's. Its new cases are too few for a pass. Of 6 processes that grew the metal, it grew it in 3, but all of those are just old cases with one more dose. In 6 that grew an oxide or a nitride, it grew no metal, but nothing else either. For 7 precursors, its temperatures of decomposition were a mean 219 K from the published ones (42% of the absolute temperature; +162 K with its sign), or 120 K (23%; +40 K) if their carbon can become graphite, against 85 K for guessing their median. Many of the published ones are only upper bounds, and one is disputed. On the old cases, which are no test of the changes, it grew the metal in 19 of the 24 that did (RPBE in 4, and rev-vdW-DF2 in 2 if every adsorbate crowds every other), and wrongly in 3 of the 11 that didn't. It was off by 78 K (16%; +58 K) in 18 lowest reported temperatures of growth, against 47 K for guessing, and by 267 K (50%; +255 K) in 8 of decomposition, or 126 K (24%; +37 K) with graphite, against 86 K. Temperatures outside 50 to 650 °C count as those ends, and without graphite 9 of the 15 precursors didn't decompose below 650 °C. Most of the processes that grew the metal burn the ligands of Ru, Rh or Ir, and none confirms the model's growth from a chloride, or of a silicide or an aluminide.", "The model also missed our pass mark on published processes for Co, Cu, Ni, Pt, W and four nitrides, with no silicide or aluminide among them. They were listed beforehand, but the model was then changed after runs on closely related cycles, and a few weren't calculated. In rev-vdW-DF2 it grew the metal in 13 of 15 that did (7 if every adsorbate crowds every other, and 4 in RPBE), though two of those were only a Cu precursor's own decomposition. The count stayed at 13 until more of nitrogen's steps were added, which made it 14, but that came after these results had been seen, so the gain is no test. It grew the metal in just 2 of 12 more that had been set aside as poorer tests. It grew a conducting nitride in 2 of 10 that did, and only from 450 °C. Of 28 that gave an oxide, another nitride or nothing, it wrongly grew the conductor in 11 (4 with that crowding), and nothing in 14. With O₂ or O₃ as the only co-reactant, all 12 processes of Co, Cu, Ni and W really gave oxides, but it gave the metal in 7. It was off by a mean 122 K (23% of the absolute temperature; +89 K with its sign) in 11 lowest reported temperatures of growth, most of all on the nitrides, against 79 K for guessing their median. In 11 temperatures of decomposition, many only bounds and none on Cu or Ni, it was off by 264 K (51%; +264 K), or 135 K (26%; +84 K) with graphite, against 66 K. Those figures count as 650 °C the 2 that didn't grow below that, and the 7 that didn't decompose (1 with graphite).", "Against the tabulated enthalpies of 26 whole reactions of 12 precursors (halides, carbonyls and RuO₄), for each molecule of precursor, the mean absolute error was 1.57 eV (47% of the mean size) in rev-vdW-DF2, 1.59 (47%) in r²SCAN+rVV10, 1.94 (57%) in optB88-vdW and 1.76 (52%) in RPBE. Every one was too far uphill in every method, so the methods' spread doesn't show this error. VASP repeated three of them in all but RPBE, and was a further 0.05 to 0.36 eV uphill (2% to 13% of the error). In rev-vdW-DF2, 93 differences between them of over 0.3 eV (5.1 on average) were 15% off, and 95% had the right sign. So rev-vdW-DF2 missed our pass mark (0.5 eV and 15%). For 3 that burn two precursors' ligands, the mean absolute error was 5.53 eV (8.9% of the mean size) in rev-vdW-DF2, 4.46 (7.1%) in r²SCAN+rVV10, 5.67 (9.1%) in optB88-vdW and 4.88 (7.8%) in RPBE. So rev-vdW-DF2 missed our pass mark (the same).", "Against 15 barriers of small molecules on Ru, Rh, Ir and NiAl, derived from measurements (three are those of functionals that match molecular beams, one of them RPBE), the mean absolute error was 0.41 eV (46% of the mean size) in rev-vdW-DF2, 0.50 (55%) in r²SCAN+rVV10, 0.35 (39%) in optB88-vdW and 0.16 (18%) in RPBE. On average rev-vdW-DF2 put the 7 from the gas 0.56 eV (77%) too low, the 5 splittings on the surface 0.29 eV (31%) too low and the 3 recombinations 0.28 eV (22%) too high. In rev-vdW-DF2, 29 differences between them of over 0.2 eV (0.87 on average) were 58% off, and 86% had the right sign. So rev-vdW-DF2 missed our pass mark (0.2 eV and 25%, with differences under 50% off and 85% right in sign). RPBE met it. Trends between faces are barely tested. No measured case had a halogen, a precursor or a large ligand, or was on Mo or a silicide.", "Against 9 binding energies of H, O and small molecules on Ru, Rh and Ir, derived from measurements, the mean absolute error was 0.33 eV (29% of the mean size) in rev-vdW-DF2, 0.49 (43%) in r²SCAN+rVV10, 0.33 (29%) in optB88-vdW and 0.29 (25%) in RPBE. In rev-vdW-DF2, all of them were too strong. RPBE's error is mostly that of NH₃ and two alkanes, which it binds too weakly or not at all. In rev-vdW-DF2, 7 differences between them of over 0.2 eV (0.61 on average) were 25% off, and 100% had the right sign. So rev-vdW-DF2 missed our pass mark (0.2 eV and 25%, with differences under 50% off and 85% right in sign). Trends between faces are barely tested. No measured case had a halogen, a precursor or a large ligand, or was on Mo or a compound."], "this_network": {"fragments": 73, "steps": {"with a saddle": 101, "with no saddle on their lowest proposed path": 2, "with an estimated top": 9, "dropped, since a fragment of theirs falls apart by itself": 1}, "layers": 15}, "how_steps_are_given": "Each functional's list is the reaction energy and the barrier (electronic, in eV), and log10 of the rate constant per second at 200, 300 and 400 °C. All are for the bare face, and count from reactants that lie apart, so crowding changes them. A rate is the constant times each reactant's coverage, and a landing's is for one site at its dose's pressure. The bonds and the prefactor are rev-vdW-DF2's, and the prefactor goes with the electronic barrier at 300 °C. The lists of fastest steps rank only scissions, chosen transfers and desorption, and not additions or most other reverse steps, which may be faster.", "cycle": {"simulation": "rev-vdW-DF2's at 50 °C", "outcome": "growth, with solid AlF3 favoured; the co-reactant by itself, from the clean face, goes on depositing its own metal", "its last cycle's balance for each W atom, to two figures, without traces but with side reactions, which an endless supply of gas can make huge": "3 AlH3(N(CH3)3)(g) + WF6(g) → W(s) + 3 AlHF2(g) + 3 N(CH3)3(g) + 3 H2(g)", "doubt": "For its gases to leave at 50 °C, the model's crowding has to weaken their binding: AlHF2's by at least 1.3 eV. On a real face they may stay, or react in another way.", "route": "One closed route along that cycle's net flows, for one unit of W. Others run beside it, so its net reaction needn't be the balance.", "net": {"reaction": "3 AlH3(N(CH3)3)(g) + WF6(g) → W(s) + 3 AlHF2(g) + 3 N(CH3)3(g) + 3 H2(g)", "electronic energy, and free energy at 200, 300 and 400 °C with each gas at 1 bar, in eV": {"rev-vdW-DF2": [-3.81, -7.48, -8.18, -8.88], "r²SCAN+rVV10": [-3.48, -7.16, -7.86, -8.56], "optB88-vdW": [-3.57, -7.24, -7.94, -8.64], "RPBE": [-4.38, -8.06, -8.76, -9.46]}, "agreement": "The functionals agree on the sign at 300 °C, where they differ by up to 0.90 eV, or 11% of its mean size.", "by_other_methods": {"about": "Enthalpy at 298 K, partly from measurement. The gases and the solid's free atoms are in each method, in Gaussians, with rev-vdW-DF2's vibrations. The atoms condense by their elements' measured enthalpies of sublimation (CRC Handbook, 2000), and a compound forms from its elements in rev-vdW-DF2. It has no spin–orbit coupling, whose lowering of a heavy atom would put deposition further downhill. No rate or simulation uses it. Against the tabulated enthalpies of 12 reductions of gaseous halides and oxides by H₂, the mean absolute error was 0.46 eV (20% of the mean size) in ωB97M-V, 0.55 (23%) in ωB97M(2) and 0.35 (15%) in CCSD(T). So ωB97M-V missed our pass mark (0.5 eV and 15%). On the 26 reactions by which the slabs' methods were checked, the mean absolute error was 0.72 eV (21% of the mean size) in ωB97M-V, 0.85 (25%) in ωB97M(2) and 0.32 (9.4%) in CCSD(T). On the 3 that burn ligands, the mean absolute error was 1.68 eV (2.7% of the mean size) in ωB97M-V, 1.68 (2.7%) in ωB97M(2) and 0.32 (2.1%) in CCSD(T) (on the 1 that gave a value). No scored case had Rh or Ir.", "enthalpy_at_25_°C_eV": {"CCSD(T)": -4.86, "ωB97M-V": -4.68, "ωB97M(2)": -4.18}}}, "doses": [{"dose": "WF6", "sum": "WF6(g) + WF2* + 3 Al* → 1/2 AlF3* + WF3* + 5/2 AlF* + WF*", "steps": [{"step": "WF6(g) → WF6*", "rev-vdW-DF2": [-1.14, 0.0, 3.7, 3.6, 3.6], "r²SCAN+rVV10": [-1.62, 0.0, 3.7, 3.6, 3.6], "optB88-vdW": [-1.32, 0.0, 3.7, 3.6, 3.6], "RPBE": [-0.17, 0.0, 2.7, 2.5, 2.5]}, {"step": "WF6* → WF5* + F*", "rev-vdW-DF2": [-1.99, 0.0, 13.0, 13.1, 13.1], "r²SCAN+rVV10": [-2.14, 0.0, 13.0, 13.1, 13.1], "optB88-vdW": [-1.86, 0.0, 13.0, 13.1, 13.1], "RPBE": [-1.49, 0.0, 12.4, 12.1, 12.0], "bonds_at_the_saddle": "W–F 2.18 Å", "log10_prefactor": 13.1}, {"step": "WF5* → WF4* + F*", "rev-vdW-DF2": [-0.54, 0.29, 9.2, 9.8, 10.1], "r²SCAN+rVV10": [-0.55, 0.28, 9.3, 9.9, 10.2], "optB88-vdW": [-0.55, 0.28, 9.3, 9.9, 10.2], "RPBE": [-0.55, 0.35, 8.5, 9.2, 9.6], "bonds_at_the_saddle": "W–F 2.09 Å", "log10_prefactor": 12.3}, {"step": "WF4* → WF3* + F*", "rev-vdW-DF2": [-0.26, 0.67, 5.8, 7.1, 7.9], "r²SCAN+rVV10": [-0.26, 0.74, 5.1, 6.5, 7.4], "optB88-vdW": [-0.24, 0.67, 5.8, 7.1, 7.9], "RPBE": [-0.27, 0.73, 5.3, 6.6, 7.5], "bonds_at_the_saddle": "W–F 2.48 Å", "log10_prefactor": 13.0}, {"step": "WF2* → WF* + F*", "rev-vdW-DF2": [0.23, 0.71, 5.9, 7.2, 8.1], "r²SCAN+rVV10": [0.23, 0.79, 5.0, 6.5, 7.5], "optB88-vdW": [0.23, 0.71, 5.9, 7.2, 8.2], "RPBE": [0.08, 0.51, 8.1, 9.0, 9.7], "bonds_at_the_saddle": "W–F 2.59 Å", "log10_prefactor": 13.5}, {"step": "Al* + F* → AlF*", "times": "3", "rev-vdW-DF2": [-0.79, 0.31, 9.4, 9.9, 10.3], "r²SCAN+rVV10": [-0.79, 0.44, 8.0, 8.9, 9.4], "optB88-vdW": [-0.81, 0.3, 9.5, 10.0, 10.4], "RPBE": [-1.05, 0.25, 10.0, 10.5, 10.8], "bonds_at_the_saddle": "Al–F 2.63 Å", "log10_prefactor": 12.7}, {"step": "AlF* + F* → AlF2*", "times": "1/2", "rev-vdW-DF2": [-0.24, 0.26, 9.9, 10.4, 10.8], "r²SCAN+rVV10": [-0.22, 0.33, 9.2, 9.9, 10.3], "optB88-vdW": [-0.27, 0.25, 10.1, 10.5, 10.9], "RPBE": [-0.27, 0.2, 10.6, 11.0, 11.3], "bonds_at_the_saddle": "Al–F 3.13 Å", "log10_prefactor": 12.8}, {"step": "AlF2* + F* → AlF3*", "times": "1/2", "rev-vdW-DF2": [-0.48, 0.1, 10.8, 11.0, 11.2], "r²SCAN+rVV10": [-0.51, 0.09, 10.9, 11.1, 11.2], "optB88-vdW": [-0.53, 0.09, 11.0, 11.2, 11.3], "RPBE": [-0.49, 0.14, 10.5, 10.7, 10.9], "bonds_at_the_saddle": "Al–F 3.28 Å", "log10_prefactor": 11.9}]}, {"dose": "AlH3(N(CH3)3)", "sum": "3 AlH3(N(CH3)3)(g) + 1/2 AlF3* + WF3* + 5/2 AlF* + WF* → W(s) + 3 AlHF2(g) + WF2* + 3 Al* + 3 N(CH3)3(g) + 3 H2(g)", "steps": [{"step": "AlH3(N(CH3)3)(g) → AlH3(N(CH3)3)*", "times": "3", "rev-vdW-DF2": [-3.84, 0.0, 4.9, 4.9, 4.9], "r²SCAN+rVV10": [-4.42, 0.0, 4.9, 4.9, 4.9], "optB88-vdW": [-3.68, 0.0, 4.9, 4.9, 4.9], "RPBE": [-2.93, 0.0, 4.9, 4.9, 4.9]}, {"step": "AlH3(N(CH3)3)* → AlH2(N(CH3)3)* + H*, with no saddle by assumption", "times": "3", "note": "Many starts of AlH3(N(CH3)3)* fell apart as they relaxed on the learned potential PET-MAD, so the simulation lets it split and rejoin with no saddle, beside any path that has one. DFT didn't test that.", "reaction_energy_eV": {"rev-vdW-DF2": -0.12, "r²SCAN+rVV10": -0.17, "optB88-vdW": -0.09, "RPBE": -0.15}}, {"step": "AlH2(N(CH3)3)* → AlH(N(CH3)3)* + H*", "times": "3", "rev-vdW-DF2": [-0.17, 0.11, 12.5, 12.7, 12.8], "r²SCAN+rVV10": [-0.25, 0.09, 12.8, 12.9, 13.0], "optB88-vdW": [-0.13, 0.15, 12.2, 12.4, 12.6], "RPBE": [-0.22, 0.11, 12.6, 12.7, 12.9], "bonds_at_the_saddle": "Al–H 1.97 Å", "log10_prefactor": 13.7}, {"step": "AlH(N(CH3)3)* → Al(N(CH3)3)* + H*", "times": "3", "rev-vdW-DF2": [-0.19, 0.1, 12.6, 12.7, 12.8], "r²SCAN+rVV10": [-0.26, 0.09, 12.7, 12.8, 12.9], "optB88-vdW": [-0.15, 0.12, 12.4, 12.5, 12.7], "RPBE": [-0.22, 0.12, 12.4, 12.6, 12.7], "bonds_at_the_saddle": "Al–H 2.13 Å", "log10_prefactor": 13.6}, {"step": "Al(N(CH3)3)* → Al* + N(CH3)3*", "times": "3", "rev-vdW-DF2": [0.31, 1.0, 3.0, 4.8, 6.0], "r²SCAN+rVV10": [0.4, 1.18, 1.1, 3.2, 4.7], "optB88-vdW": [0.3, 0.98, 3.3, 5.0, 6.2], "RPBE": [0.8, 1.14, 1.5, 3.6, 5.0], "bonds_at_the_saddle": "Al–N 3.17 Å", "log10_prefactor": 13.6}, {"step": "N(CH3)3* → N(CH3)3(g)", "times": "3", "rev-vdW-DF2": [1.23, 1.23, 4.6, 6.7, 8.1], "r²SCAN+rVV10": [1.43, 1.43, 2.5, 5.0, 6.7], "optB88-vdW": [1.28, 1.28, 4.1, 6.3, 7.8], "RPBE": [0.17, 0.17, 13.0, 13.1, 13.1], "log10_prefactor": 17.5}, {"step": "AlF3* → AlF2* + F*", "times": "1/2", "rev-vdW-DF2": [0.48, 0.58, 6.5, 7.6, 8.4], "r²SCAN+rVV10": [0.51, 0.6, 6.3, 7.5, 8.2], "optB88-vdW": [0.53, 0.62, 6.2, 7.3, 8.1], "RPBE": [0.49, 0.63, 6.1, 7.2, 8.0], "bonds_at_the_saddle": "Al–F 3.28 Å", "log10_prefactor": 12.8}, {"step": "WF3* → WF2* + F*", "rev-vdW-DF2": [-0.03, 0.67, 6.2, 7.4, 8.3], "r²SCAN+rVV10": [-0.02, 0.72, 5.6, 6.9, 7.9], "optB88-vdW": [-0.03, 0.66, 6.3, 7.5, 8.4], "RPBE": [0.12, 0.59, 7.0, 8.1, 8.8], "bonds_at_the_saddle": "W–F 2.92 Å", "log10_prefactor": 13.3}, {"step": "WF* → W* + F*", "rev-vdW-DF2": [0.62, 0.96, 2.4, 4.1, 5.4], "r²SCAN+rVV10": [0.65, 1.06, 1.3, 3.2, 4.6], "optB88-vdW": [0.61, 0.93, 2.6, 4.4, 5.6], "RPBE": [0.86, 1.13, 0.5, 2.6, 4.1], "bonds_at_the_saddle": "W–F 3.23 Å", "log10_prefactor": 12.5}, {"step": "AlF* + F* → AlF2*", "times": "5/2", "values": "as above"}, {"step": "AlF2* + H* → AlHF2*", "times": "3", "rev-vdW-DF2": [0.06, 0.08, 12.0, 12.2, 12.4], "r²SCAN+rVV10": [0.1, 0.11, 11.5, 11.8, 12.0], "optB88-vdW": [0.02, 0.07, 12.5, 12.6, 12.7], "RPBE": [0.08, 0.11, 11.8, 12.1, 12.2], "bonds_at_the_saddle": "Al–H 2.48 Å", "log10_prefactor": 12.9}, {"step": "AlHF2* → AlHF2(g)", "times": "3", "rev-vdW-DF2": [2.49, 2.49, -9.0, -4.5, -1.4], "r²SCAN+rVV10": [2.92, 2.92, -13.6, -8.3, -4.7], "optB88-vdW": [2.44, 2.44, -8.5, -4.1, -1.1], "RPBE": [1.95, 1.95, -3.2, 0.2, 2.6], "log10_prefactor": 17.4}, {"step": "2 H* → H2*", "times": "3", "rev-vdW-DF2": [1.03, 1.07, 2.5, 4.6, 6.0], "r²SCAN+rVV10": [1.21, 1.23, 0.6, 3.0, 4.8], "optB88-vdW": [1.0, 1.05, 2.8, 4.7, 6.1], "RPBE": [1.01, 1.06, 2.7, 4.7, 6.1], "bonds_at_the_saddle": "H–H 1.05 Å", "log10_prefactor": 14.0}, {"step": "H2* → H2(g)", "times": "3", "rev-vdW-DF2": [0.43, 0.43, 10.3, 11.0, 11.5], "r²SCAN+rVV10": [0.58, 0.58, 8.8, 9.7, 10.4], "optB88-vdW": [0.37, 0.37, 11.0, 11.5, 11.9], "RPBE": [0.25, 0.25, 12.2, 12.6, 12.8], "log10_prefactor": 14.8}, {"step": "W* → W(s)", "reaction_energy_eV": {"rev-vdW-DF2": -1.3, "r²SCAN+rVV10": -1.36, "optB88-vdW": -1.22, "RPBE": -1.2}}]}]}, "competing_reactions": {"fastest_steps_of_each_reactant_and_ligand": {"WF6*": [{"step": "WF6* → WF5* + F*", "values": "as above"}, {"step": "WF6* + Al* → WF5* + AlF*", "note": "Its top is the highest of several saddles.", "rev-vdW-DF2": [-2.78, 0.24, 10.1, 10.5, 10.8], "r²SCAN+rVV10": [-2.92, 0.4, 8.4, 9.2, 9.7], "optB88-vdW": [-2.67, 0.24, 10.1, 10.5, 10.8], "RPBE": [-2.55, 0.15, 11.1, 11.3, 11.5], "bonds_at_the_saddle": "W–F 1.93 Å, F–Al 2.48 Å", "log10_prefactor": 12.6}, {"step": "WF6* + AlH3* → WF5* + AlH3F*", "note": "Its top isn't a converged saddle, but is held where a learned potential's was.", "rev-vdW-DF2": [-2.95, 0.22, 9.5, 9.9, 10.2], "r²SCAN+rVV10": [-3.14, 0.25, 9.2, 9.6, 9.9], "optB88-vdW": [-2.8, 0.21, 9.6, 10.0, 10.2], "RPBE": [-2.58, 0.28, 8.8, 9.3, 9.7], "log10_prefactor": 11.8}, {"step": "WF6* → WF6(g)", "rev-vdW-DF2": [1.14, 1.14, 3.7, 5.6, 7.0], "r²SCAN+rVV10": [1.62, 1.62, -1.5, 1.4, 3.4], "optB88-vdW": [1.32, 1.32, 1.8, 4.1, 5.7], "RPBE": [0.17, 0.17, 13.0, 13.1, 13.1], "log10_prefactor": 15.7}], "AlH3(N(CH3)3)*": [{"step": "AlH3(N(CH3)3)* → AlH2(N(CH3)3)* + H*", "rev-vdW-DF2": [-0.12, 0.09, 12.4, 12.6, 12.7], "r²SCAN+rVV10": [-0.17, 0.09, 12.5, 12.6, 12.7], "optB88-vdW": [-0.09, 0.11, 12.2, 12.4, 12.5], "RPBE": [-0.15, 0.1, 12.3, 12.5, 12.6], "bonds_at_the_saddle": "Al–H 2.06 Å", "log10_prefactor": 13.4}, {"step": "AlH3(N(CH3)3)* → AlH3* + N(CH3)3*", "rev-vdW-DF2": [0.52, 1.43, -1.2, 1.3, 3.1], "r²SCAN+rVV10": [0.62, 1.56, -2.6, 0.2, 2.1], "optB88-vdW": [0.48, 1.43, -1.2, 1.3, 3.1], "RPBE": [0.79, 1.56, -2.5, 0.2, 2.1], "bonds_at_the_saddle": "Al–N 3.14 Å", "log10_prefactor": 13.9}, {"step": "AlH3(N(CH3)3)* → AlH3(N(CH3)3)(g)", "rev-vdW-DF2": [3.84, 3.84, -22.2, -15.3, -10.5], "r²SCAN+rVV10": [4.42, 4.42, -28.4, -20.4, -14.8], "optB88-vdW": [3.68, 3.68, -20.6, -14.0, -9.3], "RPBE": [2.93, 2.93, -12.6, -7.3, -3.7], "log10_prefactor": 18.4}], "N(CH3)3*": [{"step": "N(CH3)3* → CH3N(CH2)CH3* + H*", "rev-vdW-DF2": [-0.84, 0.56, 8.0, 8.8, 9.4], "r²SCAN+rVV10": [-1.06, 0.55, 8.1, 8.9, 9.4], "optB88-vdW": [-0.69, 0.66, 7.0, 8.0, 8.6], "RPBE": [-0.64, 0.7, 6.5, 7.6, 8.3], "bonds_at_the_saddle": "C–H 1.47 Å", "log10_prefactor": 13.7}, {"step": "N(CH3)3* → N(CH3)3(g)", "values": "as above"}]}, "the_precursor_alone": {"about": "One dose and purge of the precursor on the clean face at 400 °C, in rev-vdW-DF2's simulation.", "gases_given_off_less_taken_up_per_nm2": {"WF6(g)": -2.4, "WF5(g)": 0.21}, "left_on_each_nm2": {"F*": 13}, "doubt": "For its gases to leave at 400 °C, the model's crowding has to weaken their binding: WF5's by at least 1.1 eV. On a real face they may stay, or react in another way.", "one_of_its_routes": "WF6(g) → W(s) + 6 F*", "steps": [{"step": "WF6(g) → WF6*", "values": "as above"}, {"step": "WF6* → WF5* + F*", "values": "as above"}, {"step": "WF5* → WF4* + F*", "values": "as above"}, {"step": "WF4* → WF3* + F*", "values": "as above"}, {"step": "WF3* → WF2* + F*", "values": "as above"}, {"step": "WF2* → WF* + F*", "values": "as above"}, {"step": "WF* → W* + F*", "values": "as above"}, {"step": "W* → W(s)", "values": "as above"}]}, "by_thermodynamics": {"about": "Each reactant's most favourable overall reaction by itself or with the film, whatever its rate, among the calculated solids and this network's gases, by rev-vdW-DF2's free energy at 300 °C.", "WF6": "none", "AlH3(N(CH3)3)": {"reaction": "3 W(s) + AlH3(N(CH3)3)(g) → AlN(s) + 3 WC(s) + 6 H2(g)", "electronic energy, and free energy at 200, 300 and 400 °C with each gas at 1 bar, in eV": {"rev-vdW-DF2": [-3.21, -6.76, -7.28, -7.81], "r²SCAN+rVV10": [-3.03, -6.58, -7.1, -7.63], "optB88-vdW": [-3.17, -6.72, -7.24, -7.77], "RPBE": [-1.87, -5.41, -5.94, -6.47]}, "agreement": "The functionals agree on the sign at 300 °C, where they differ by up to 1.34 eV, or 19% of its mean size."}}, "decomposition_in_the_gas": {"method": "Single points in Gaussian bases in our DFT code, on PBE0-D3(BJ) structures, for the single steps that a search with the learned potential OrbMol-v2 found likeliest. Saddles have transition-state theory's rates, and bonds that break without one a ceiling, from rejoining at every collision. The rates are for 10 Pa of the vapour in 100 Pa of N2, and are forward ones alone, so less is lost where the products rejoin. Surfaces, chains and routes of several steps aren't counted, and can be far faster. Against 5 measured rates of silanes' and aluminium alkyls' eliminations at high pressure, the rates were off by a mean factor of 18.1 in ωB97M-V, 19.8 in PBE0-D3(BJ) and 86.0 in r²SCAN-D4. As free-energy barriers, in ωB97M-V, 8 differences between them of over 0.2 eV (0.68 on average) were 29% off, and 100% had the right sign. So ωB97M-V missed our pass mark (tenfold, with differences under 50% off and 85% right in sign). No transition metal's rate was checked, nor the slowing at low pressure. These rates aren't in the simulation.", "WF6": {"fastest_at_400_°C": "WF6 → WF5 + F", "log10 of a ceiling on the calculated channels' forward rate per second at 200, 300 and 400 °C": {"ωB97M-V": [-33.5, -24.4, -18.0], "PBE0-D3(BJ)": [-33.9, -24.7, -18.2], "r²SCAN-D4": [-38.8, -28.7, -21.6], "ωB97M(2)": [-34.9, -25.5, -18.9], "CCSD(T)": [-35.2, -25.7, -19.1]}}, "AlH3(N(CH3)3)": {"fastest_at_400_°C": "AlH3(N(CH3)3) → AlH3 + N(CH3)3", "log10 of a ceiling on the calculated channels' forward rate per second at 200, 300 and 400 °C": {"ωB97M-V": [2.3, 4.2, 5.3], "PBE0-D3(BJ)": [2.3, 4.2, 5.3], "r²SCAN-D4": [2.0, 4.1, 5.2], "ωB97M(2)": [2.2, 4.2, 5.3], "CCSD(T)": [2.1, 4.1, 5.3]}}}}, "simulated_growth": {"about": "Simulated every 25 °C. Growth is the metal's atoms a nm² in the last cycle, and counts from 0.15. It's unlimited, as in chemical vapour deposition, if it's over 30 or if a dose of the precursor by itself still deposits over a quarter as much after 200 to 1,900 s of it, on the shared steps, which lack any traps or routes that this cycle's add. That deposit may then still be changing, by tenfold or more. What one reactant deposits otherwise is named at about that share, and etching is a net loss of the metal. Such rates assume an endless supply of gas. Self-limited growth needn't be saturated, since the cycle may clear the residues that stop a reactant by itself. A window is where growth is self-limited, the metal's share of the deposit is within 9 at.% of the film's, the precursor doesn't go on depositing with its residues, and no foreign solid is named. One is named only if it's favoured at the end of every dose (in unlimited growth, of the precursor's), among the elements and the incomplete set of compounds, nearly all binary, that were calculated. The face also has to hold over one atom a nm² of each of its foreign elements, even if only in whole ligands, so a solid may be favoured within a window too. Of several, the one that gains most for each of its atoms is named, though another may be more stable. Where the cycles swing, and no solid passes that test in all of them, one that passes it in over half of them is named. All four functionals put every checked deposition from a halide, a carbonyl or RuO4 too far uphill, by about half of its enthalpy's mean size, so a lack of growth, or etching, may be false even where they agree.", "doubt": "No calculated solid limits how fast AlHF2 can leave, so that volatility is assumed. AlF or AlF3 leaves as fast as its vapour pressure in the model allows at 275 to 325 and 400 °C in rev-vdW-DF2; 425 to 650 °C in r²SCAN+rVV10; 250 to 375 and 425 to 525 °C in optB88-vdW; 175 to 250 °C in RPBE. That rate is an upper bound, and the pressure can be several powers of ten off, so any etching, onset or end of growth there is unsure. At 275 to 300 °C in rev-vdW-DF2; 275 to 300 °C in optB88-vdW; 175 to 200 °C in RPBE the cycles don't settle, but swing, and their mean is given. Such swings need the model's uniform layer, and may not be real.", "rev-vdW-DF2": {"outcomes": {"50 °C": "growth, with solid AlF3 favoured; the co-reactant by itself, from the clean face, goes on depositing its own metal", "75 °C": "no growth of W, with solid AlF3 favoured; the co-reactant by itself, from the clean face, goes on depositing its own metal", "100 to 250 °C": "no growth of W, with solid AlN favoured; the co-reactant by itself, from the clean face, goes on depositing its own metal", "275 °C": "growth, with solid AlN favoured; the co-reactant by itself, from the clean face, goes on depositing its own metal", "300 to 325 °C": "the cycles deposit an excess of the co-reactant's metal, off the film's composition, with solid WC favoured; the co-reactant by itself, from the clean face, goes on depositing its own metal", "350 °C": "the cycles deposit an excess of the co-reactant's metal, with solid AlN favoured; the co-reactant by itself, from the clean face, goes on depositing its own metal", "375 °C": "the cycles deposit an excess of the co-reactant's metal, off the film's composition, with solid WC favoured; the co-reactant by itself, from the clean face, goes on depositing its own metal", "400 to 475 °C": "the cycles deposit an excess of the co-reactant's metal, off the film's composition, with solid AlN favoured; the co-reactant by itself, from the clean face, goes on depositing its own metal", "500 to 650 °C": "the cycles deposit an excess of the co-reactant's metal, off the film's composition, with solid WC favoured; the co-reactant by itself, from the clean face, goes on depositing its own metal"}, "°C": [100, 150, 200, 250, 300, 350, 400], "W in a cycle": [0, 0, 0, 0, 0.34, 0.013, 3.3], "Al in a cycle": [0, 0, 0, -0.03, 6400, 9000000, 11000000], "W from the precursor alone": [0, 0, 0, 0.028, 0.01, 0, 0], "atoms from AlH3(N(CH3)3) alone, in one dose after a long exposure of the clean face": [31, 1400, 23000, 180000, 1300000, 8500000, 11000000], "still_changing_in_the_last_cycle": "425 to 450 °C", "earlier_cycles_that_did_grow_where_the_last_doesn't,_if_ten_or_more": {"75 °C": 17}, "where_the_layer_swings_from_cycle_to_cycle_so_that_the_last_ones'_mean_is_given": "275 to 300 °C"}, "r²SCAN+rVV10": {"outcomes": {"50 to 75 °C": "no growth of W, with solid AlF3 favoured", "100 °C": "no growth of W, with solid AlF3 favoured; the co-reactant by itself, from the clean face, goes on depositing its own metal", "125 °C": "growth, with solid AlF3 favoured; the co-reactant by itself, from the clean face, goes on depositing its own metal", "150 to 425 °C": "no growth of W, with solid AlN favoured; the co-reactant by itself, from the clean face, goes on depositing its own metal", "450 °C": "the cycles deposit an excess of the co-reactant's metal, with solid AlN favoured; the co-reactant by itself, from the clean face, goes on depositing its own metal", "475 to 650 °C": "the cycles deposit an excess of the co-reactant's metal, off the film's composition, with solid WC favoured; the co-reactant by itself, from the clean face, goes on depositing its own metal"}, "°C": [100, 150, 200, 250, 300, 350, 400], "W in a cycle": [0.072, 0, 0, 0, 0, 0, 0], "Al in a cycle": [0, 0, 0, 0, 0, 0, -0.028], "W from the precursor alone": [0, 0, 0, 0, 0.016, 0, 0], "atoms from AlH3(N(CH3)3) alone, in one dose after a long exposure of the clean face": [0.28, 8.5, 300, 4400, 35000, 260000, 1600000], "still_changing_in_the_last_cycle": "100 to 125 and 425 °C", "earlier_cycles_that_did_grow_where_the_last_doesn't,_if_ten_or_more": {"150 °C": 10}, "where_the_layer_swings_from_cycle_to_cycle_so_that_the_last_ones'_mean_is_given": "450 °C", "at_100_°C_where_the_cycles_give_no_growth": {"left_on_each_nm2": {"H*": 14, "Al*": 11, "WF3*": 3.1, "AlHF*": 1.9}, "most_limiting_step": "Al(N(CH3)3)* → Al* + N(CH3)3*, in the dose and purge of AlH3(N(CH3)3). Its barrier on the bare face is 1.18 eV. Made ten times faster both ways, it raises the growth a few cycles later from 0.069 to 0.5, the most of 2 tried that pile up no residue. Over the last 20 of 200 more cycles the mean growth is 0.51 with that haste, and 0.05 without."}}, "optB88-vdW": {"outcomes": {"50 to 75 °C": "growth, with solid AlF3 favoured; the co-reactant by itself, from the clean face, goes on depositing its own metal", "100 to 250 °C": "no growth of W, with solid AlN favoured; the co-reactant by itself, from the clean face, goes on depositing its own metal", "275 °C": "growth, with solid AlF3 favoured; the co-reactant by itself, from the clean face, goes on depositing its own metal", "300 °C": "the cycles deposit an excess of the co-reactant's metal, off the film's composition, with solid WC favoured; the co-reactant by itself, from the clean face, goes on depositing its own metal", "325 to 350 °C": "the cycles deposit an excess of the co-reactant's metal, off the film's composition, with solid Al4C3 favoured; the co-reactant by itself, from the clean face, goes on depositing its own metal", "375 to 650 °C": "the cycles deposit an excess of the co-reactant's metal, off the film's composition, with solid C favoured; the co-reactant by itself, from the clean face, goes on depositing its own metal"}, "°C": [100, 150, 200, 250, 300, 350, 400], "W in a cycle": [0, 0, 0, 0.0085, 0.54, 2.7, 6.9], "Al in a cycle": [0, 0, 0, -0.052, 3200, 9800000, 11000000], "W from the precursor alone": [0, 0, 0, 0.028, 0, 0, 0], "atoms from AlH3(N(CH3)3) alone, in one dose after a long exposure of the clean face": [63, 2600, 41000, 280000, 1900000, 11000000, 11000000], "still_changing_in_the_last_cycle": "100 °C", "where_the_layer_swings_from_cycle_to_cycle_so_that_the_last_ones'_mean_is_given": "275 to 300 °C"}, "RPBE": {"outcomes": {"50 to 75 °C": "no growth of W, with solid AlF3 favoured", "100 to 125 °C": "growth, with solid AlF3 favoured; the co-reactant by itself, from the clean face, goes on depositing its own metal", "150 to 175 °C": "no growth of W, with solid AlF3 favoured; the co-reactant by itself, from the clean face, goes on depositing its own metal", "200 °C": "the cycles deposit an excess of the co-reactant's metal, off the film's composition, with solid AlF3 favoured; the co-reactant by itself, from the clean face, goes on depositing its own metal", "225 °C": "the cycles deposit an excess of the co-reactant's metal, off the film's composition, with solid WAl4 favoured; the co-reactant by itself, from the clean face, goes on depositing its own metal", "250 to 325 °C": "the cycles deposit an excess of the co-reactant's metal, off the film's composition; the co-reactant by itself, from the clean face, goes on depositing its own metal", "350 to 575 °C": "the cycles deposit an excess of the co-reactant's metal, off the film's composition, with solid WC favoured; the co-reactant by itself, from the clean face, goes on depositing its own metal", "600 to 625 °C": "the cycles deposit an excess of the co-reactant's metal, with solid WC favoured; the co-reactant by itself, from the clean face, goes on depositing its own metal", "650 °C": "etching, with solid WC favoured; the co-reactant by itself, from the clean face, goes on depositing its own metal"}, "°C": [100, 150, 200, 250, 300, 350, 400], "W in a cycle": [0.2, 0, 1.8, 14, 14, 12, 12], "Al in a cycle": [0, -0.014, 93, 15000, 120000, 700000, 3300000], "W from the precursor alone": [0, 0, 0.0093, 0.0079, -0.041, -0.28, -1.3], "atoms from AlH3(N(CH3)3) alone, in one dose after a long exposure of the clean face": [1.0, 51, 1200, 14000, 110000, 730000, 3300000], "still_changing_in_the_last_cycle": "75 and 450 to 525 °C", "where_the_layer_swings_from_cycle_to_cycle_so_that_the_last_ones'_mean_is_given": "125 and 175 to 200 °C", "at_75_°C_where_the_cycles_give_no_growth": {"left_on_each_nm2": {"Al*": 5.5, "H*": 5.3, "WF*": 4.7, "Al(N(CH3)3)*": 3.4}}}, "rev-vdW-DF2, if every adsorbate crowds every other": {"50 °C": "no growth of W", "75 °C": "no growth of W, with solid AlF3 favoured", "100 °C": "no growth of W", "125 °C": "no growth of W, with solid C favoured", "150 °C": "self-limited growth, with solid AlF3 favoured", "175 °C": "no growth of W, with solid AlF3 favoured", "200 to 575 °C": "no growth of W, with solid WAl4 favoured", "600 to 650 °C": "no growth of W, with solid WAl4 favoured; the co-reactant by itself, from the clean face, goes on depositing its own metal"}, "rev-vdW-DF2, if a metal atom can join or leave the film with one halogen, as at a kink": {"50 to 75 °C": "growth, with solid AlF3 favoured; the co-reactant by itself, from the clean face, goes on depositing its own metal", "100 °C": "growth, with solid AlN favoured; the co-reactant by itself, from the clean face, goes on depositing its own metal", "125 to 175 °C": "no growth of W, with solid AlF3 favoured; the co-reactant by itself, from the clean face, goes on depositing its own metal", "200 to 275 °C": "no growth of W, with solid AlN favoured; the co-reactant by itself, from the clean face, goes on depositing its own metal", "300 to 325 °C": "the cycles deposit an excess of the co-reactant's metal, off the film's composition, with solid WC favoured; the co-reactant by itself, from the clean face, goes on depositing its own metal", "350 °C": "the cycles deposit an excess of the co-reactant's metal, with solid AlN favoured; the co-reactant by itself, from the clean face, goes on depositing its own metal", "375 °C": "the cycles deposit an excess of the co-reactant's metal, off the film's composition, with solid WC favoured; the co-reactant by itself, from the clean face, goes on depositing its own metal", "400 to 475 °C": "the cycles deposit an excess of the co-reactant's metal, off the film's composition, with solid AlN favoured; the co-reactant by itself, from the clean face, goes on depositing its own metal", "500 to 650 °C": "the cycles deposit an excess of the co-reactant's metal, off the film's composition, with solid WC favoured; the co-reactant by itself, from the clean face, goes on depositing its own metal"}}, "one_simulated_cycle": {"about": "Cycle 100 of rev-vdW-DF2's simulation at 50 °C, on each nm². Only the largest amounts are given.", "doses": [{"dose": "WF6", "gases_given_off_less_taken_up": {"H2(g)": 0.26, "N(CH3)3(g)": 0.23, "WF6(g)": -0.17}, "left_after_its_purge": {"H*": 14, "Al*": 11, "AlF*": 3.4, "WF2*": 2.1, "AlHF*": 1.9, "WF*": 1.8}}, {"dose": "AlH3(N(CH3)3)", "gases_given_off_less_taken_up": {"AlH3(N(CH3)3)(g)": -0.52, "AlHF2(g)": 0.52, "N(CH3)3(g)": 0.29, "H2(g)": 0.26}, "left_after_its_purge": {"H*": 14, "Al*": 11, "AlF*": 3.3, "WF2*": 2.7, "AlHF*": 1.9, "Al(N(CH3)3)*": 1.6}}]}, "simulated_window_up_to_400_°C": {"rev-vdW-DF2": "none", "r²SCAN+rVV10": "none", "optB88-vdW": "none", "RPBE": "none", "agreement": "No functional has one.", "rev-vdW-DF2, if every adsorbate crowds every other": "none", "rev-vdW-DF2, if a metal atom can join or leave the film with one halogen, as at a kink": "none"}}